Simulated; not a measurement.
{"formula": "Pb5Zr4TiO15", "space_group": "Cm", "property": "point defect", "of": {"defect": "Pb vacancy", "site": ["Pb", "2a", -0.0019, 0, 0.7963]}, "method": {"name": "DD-RSH-CAM supercell at one k-point, with the atoms held where r²SCAN left them after a search in PBEsol, and corrected for its size", "program": "VASP 6.6.1, with our DFT code for the band gap and the permittivities, and pydefect 0.10.1 for the correction"}, "notes": ["The exact exchange is cut off at 7.5 Å, the radius of a sphere of the supercell's volume, but the nearest images lie only 9.3 Å apart. A bond's or an ion's electrons spread over an Å or two, so they partly exchange with their own copies, which lowers the valence band, and can put a level in DD-RSH-CAM too high in the gap by perhaps 0.2 eV.", "The remaining notes are on the crystal's structure and ground state.", "In a wide-gap oxide of Ti, V, Nb, Ta, Mo or W, the gap in r²SCAN is typically 0 to 15% below the measured edge of absorption, by our tests.", "With spin–orbit coupling a gap in r²SCAN is usually too narrow, so it needn't be nearer the real one than the gap without."], "caution": "Some of these results are doubtful; see the notes after them.", "values": {"stable_charges": null, "transition_levels": null}, "structure": {"cell": {"a": 5.959, "b": 5.865, "c": 20.567, "beta": 90.74}, "sites": [["Pb", "2a", 0, 0, 0], ["Pb", "2a", 0.0004, 0, 0.204], ["Pb", "2a", -0.0019, 0, 0.7963], ["Pb", "2a", -0.0017, 0, 0.408], ["Pb", "2a", 0.9945, 0, 0.5936], ["Zr", "2a", 0.4425, 0, 0.704], ["Zr", "2a", 0.4457, 0, 0.315], ["Zr", "2a", 0.4443, 0, 0.9077], ["Zr", "2a", 0.4455, 0, 0.1115], ["Ti", "2a", 0.468, 0, 0.5099], ["O", "2a", 0.3956, 0, 0.6049], ["O", "2a", 0.4003, 0, 0.0126], ["O", "2a", 0.4, 0, 0.421], ["O", "2a", 0.3993, 0, 0.8088], ["O", "2a", 0.402, 0, 0.2165], ["O", "4b", 0.1554, 0.2525, 0.5147], ["O", "4b", 0.1613, 0.2368, 0.7122], ["O", "4b", 0.1637, 0.2364, 0.1196], ["O", "4b", 0.1655, 0.2375, 0.3231], ["O", "4b", 0.1624, 0.2363, 0.9157]], "relaxed_in": "r²SCAN", "starting_structure": "a calculated one from the Materials Project"}, "ground_state": {"method": "r²SCAN", "program": "our DFT code", "energy_above_hull_meV_per_atom": 34, "magnetic_order": "none"}, "notes_on_the_results": {"notes": ["Charges from +2 to −2 were calculated, in a supercell of 125 atoms whose images lie 9.3 Å apart. There, at one mean-value k-point, away from Γ, VASP relaxed 32 defect structures with PBEsol, and then, with r²SCAN, the best at each charge that the defect held. A relaxation stops, often at its first step in the second functional, once it is predicted to gain under 4 meV more in the first or 8 meV in the second, and that gain is counted. One that runs out of steps may have up to 50 meV left. The size correction (after Kumagai and Oba) uses a static permittivity of 22 to 62 by axis. Of three sites it is on the one that is lowest at a charge of −2, by 0.01 and 0.48 eV in PBEsol. Its other charges were started only there, and on another site its levels may differ. Of the five sites that Pb has, only three were calculated.", "VASP then ran DD-RSH-CAM on four of the defect's structures and on the perfect cell, with the atoms held. Those are the states that were stable in r²SCAN or might become so, and the hybrid hasn't tested any other charge. The valence-band top is the perfect cell's highest level, moved by r²SCAN's step from its k-point to the true top, and the gap of 4.5 eV is DD-RSH-CAM's by our DFT code. These values leave out spin–orbit coupling, which narrows the ground state's gap by 0.20 eV. DD-RSH-CAM's share of exact exchange falls from 100% at short range to 18% at long range, which is the inverse of the crystal's electronic permittivity, and is half way between at 0.4 Å. Where a band edge is made of d levels whose shell isn't full, DD-RSH-CAM's gap can be far too wide: by 1 to 3 eV in the monoxides from MnO to NiO (Liu et al., 2020, J. Phys.: Condens. Matter 32, 015502). In our tests it is 0.7 eV too wide in TiO₂, whose shell is empty, and in LiCoO₂, whose cobalt has no moment, it is 6.5 eV where HSE06 gives 4.2.", "Its levels in DD-RSH-CAM aren't settled, since the exact exchange reaches too far for a supercell of this shape.", "Counting from the valence-band top, the study from r²SCAN's energies, in HSE06's gap of 4.0 eV, has (+1/−1) unsettled at 0.26 eV; (−1/−2) at 0.26 eV. That puts (−1/−2) 3.73 eV below HSE06's conduction-band bottom. That study's energy at a charge of −1 isn't plain r²SCAN's, whose self-interaction tends to spread a carrier. The trapped hole's energy is taken from its orbital, as calculated in the same structure without that carrier. Not all of that study's levels are settled.", "These further numbers aren't settled. By DD-RSH-CAM's own states, at +1, 0, −1 and −2, the metastable (−1/−2) lies 0.70 eV above the valence-band top, and (+1/−2) lies 0.80 eV above the valence-band top."], "on_the_method": {"known_error": "This sort of defect wasn't checked systematically, but donors' levels deeper than 0.1 eV were 0.4 eV from measured ones on average, and anion vacancies' 0.2 eV."}}, "run_times": {"this_property": ["Our DFT code, r²SCAN DFPT permittivity and Born charges with their ground state (25 atoms, 32 k-points, further k-points of its own for the field's response): 36 s on 16 vCPUs (AMD EPYC).", "Our DFT code, RPA@r²SCAN dielectric matrix at one q-point with its ground state (25 atoms, 4 k-points, 1,499 empty bands, 150 eV screening cutoff): 82 s on 16 vCPUs (AMD EPYC).", "Our DFT code, DD-RSH-CAM single point (25 atoms, 25 k-points): 2.9 min on 16 vCPUs (Intel Xeon).", "Our DFT code, DD-RSH-CAM's screened stand-in single point with band energies (25 atoms, 25 k-points, bands at 4 k-points): 3.8 min on 16 vCPUs (Intel Xeon).", "Our DFT code, r²SCAN single point (25 atoms, 32 k-points): 38 s on 4 vCPUs (Intel Xeon Platinum 8259CL).", "Our DFT code, HSE06 single point with band energies (25 atoms, 25 k-points, bands at 4 k-points): 3.2 min on 16 vCPUs (AMD EPYC).", "Our DFT code, r²SCAN single point with band energies (25 atoms, 50 k-points, bands at 4 k-points): 32 s on 4 vCPUs (Intel Xeon 6975P-C).", "Our DFT code, r²SCAN DFPT Γ-point phonons, permittivity and Born charges with their ground state (25 atoms, 32 k-points, further k-points of its own for the field's response): 6.8 min on 4 vCPUs (Intel Xeon 6975P-C).", "pydefect, finite-size charge corrections, 41 runs: 2 to 7 s each on 4 vCPUs, summing to 2.4 min.", "Its runs, timed or not, include those on the perfect crystal, and the semilocal search for the defect's structures."]}}